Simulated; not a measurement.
{"formula": "MgCr3O9", "space_group": "Cc", "property": "electric field gradients and quadrupole couplings", "method": {"name": "r²SCAN+U (U = 1 eV on Cr)", "program": "dft", "known_error": "In our tests on 74 crystals, none a known magnet or with a U, 83 quadrupole couplings lay typically 10% from the measured ones, but small ones can be far off, and in four salts with nearly degenerate d orbitals Fe's Mössbauer splittings were mostly 1.6 to 3 times too large."}, "notes": ["The gradients are for atoms at rest. Vzz is the tensor's principal value of largest size. A coupling is the size of eQVzz/h, for the isotope's tabulated quadrupole moment Q (Stone, IAEA, INDC(NDS)-0833, 2021). A site's number counts its element's sites in the structure's order.", "The gradients are those of the magnetic state, whose order, uneven filling of the orbitals or slight distortion can give a site a gradient or an asymmetry that the structure's symmetry forbids. Where it makes a site's atoms differ, the largest is given. An NQR line leaves out the hyperfine field of that order, which would split it.", "The remaining notes are on the crystal's structure and ground state.", "r²SCAN+U can choose the wrong magnetic order, or give one to a crystal that really has none."], "caution": "The crystal's structure or ground state is in some doubt; see the notes after the results.", "structure": {"cell": {"a": 14.083, "b": 6.936, "c": 10.163, "beta": 126.91}, "sites": [["Mg", "4a", 0, 0.2337, 0], ["Cr", "4a", 0.1297, 0.4167, 0.8209], ["Cr", "4a", 0.2606, 0.0494, 0.7687], ["Cr", "4a", 0.3686, 0.3981, 0.6799], ["O", "4a", 0.0296, 0.342, 0.8394], ["O", "4a", 0.0873, 0.4638, 0.1574], ["O", "4a", 0.1438, 0.0447, 0.1061], ["O", "4a", 0.2301, 0.4429, 0.4925], ["O", "4a", 0.2238, 0.2151, 0.8529], ["O", "4a", 0.3397, 0.1154, 0.4012], ["O", "4a", 0.3443, 0.1567, 0.7219], ["O", "4a", 0.3878, 0.4639, 0.3212], ["O", "4a", 0.4733, 0.3916, 0.659]], "relaxed_in": "r²SCAN+U (U = 1 eV on Cr)", "starting_structure": "a calculated one from the Alexandria database"}, "values": {"sites": {"Mg": {"Vzz_1e21_V_per_m2": 0.69, "asymmetry": 0.39, "Vzz_axis": "towards a neighbouring O", "isotope": "25Mg", "quadrupole_coupling_size_MHz": 3.34, "highest_NQR_line_MHz": 0.973}, "Cr1": {"Vzz_1e21_V_per_m2": -5.84, "asymmetry": 0.48, "isotope": "53Cr", "quadrupole_coupling_size_MHz": 21.2, "highest_NQR_line_MHz": 11.0}, "Cr2": {"Vzz_1e21_V_per_m2": -2.7, "asymmetry": 0.53, "isotope": "53Cr", "quadrupole_coupling_size_MHz": 9.8, "highest_NQR_line_MHz": 5.12}, "Cr3": {"Vzz_1e21_V_per_m2": -5.98, "asymmetry": 0.29, "isotope": "53Cr", "quadrupole_coupling_size_MHz": 21.7, "highest_NQR_line_MHz": 11.0}, "O1": {"Vzz_1e21_V_per_m2": -4.87, "asymmetry": 0.35, "isotope": "17O", "quadrupole_coupling_size_MHz": 3.02, "highest_NQR_line_MHz": 0.884}, "O2": {"Vzz_1e21_V_per_m2": -5.36, "asymmetry": 0.29, "isotope": "17O", "quadrupole_coupling_size_MHz": 3.32, "highest_NQR_line_MHz": 0.979}, "O3": {"Vzz_1e21_V_per_m2": -3.61, "asymmetry": 0.53, "isotope": "17O", "quadrupole_coupling_size_MHz": 2.23, "highest_NQR_line_MHz": 0.638}, "O4": {"Vzz_1e21_V_per_m2": 6.93, "asymmetry": 0.15, "isotope": "17O", "quadrupole_coupling_size_MHz": 4.29, "highest_NQR_line_MHz": 1.28}, "O5": {"Vzz_1e21_V_per_m2": 5.91, "asymmetry": 0.34, "isotope": "17O", "quadrupole_coupling_size_MHz": 3.66, "highest_NQR_line_MHz": 1.07}, "O6": {"Vzz_1e21_V_per_m2": 3.58, "asymmetry": 0.6, "isotope": "17O", "quadrupole_coupling_size_MHz": 2.21, "highest_NQR_line_MHz": 0.626}, "O7": {"Vzz_1e21_V_per_m2": 6.17, "asymmetry": 0.53, "isotope": "17O", "quadrupole_coupling_size_MHz": 3.82, "highest_NQR_line_MHz": 1.09}, "O8": {"Vzz_1e21_V_per_m2": -5.29, "asymmetry": 0.42, "isotope": "17O", "quadrupole_coupling_size_MHz": 3.27, "highest_NQR_line_MHz": 0.951}, "O9": {"Vzz_1e21_V_per_m2": -4.68, "asymmetry": 0.44, "isotope": "17O", "quadrupole_coupling_size_MHz": 2.9, "highest_NQR_line_MHz": 0.839}}}, "ground_state": {"method": "r²SCAN+U", "program": "dft", "energy_above_hull_meV_per_atom": 113, "magnetic_order": "antiferromagnetic"}, "notes_on_the_results": {"notes": ["The remaining notes are on the crystal's structure and ground state.", "The electrons with a U may settle in several states, and this is the lowest that a search found in this cell.", "In our tests on oxides of tetravalent or pentavalent Cr, so narrow a gap in r²SCAN with a U was typically a quarter of HSE06's. So it may be several times too narrow, though the only one that we could set against measurement was too wide."]}, "run_times": {"this_property": ["r²SCAN+U single point with electric field gradients (26 atoms, 108 k-points, spin-polarised): 1.9 min on 16 vCPUs (AMD EPYC)."]}}